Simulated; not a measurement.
{"formula": "SiC", "space_group": "P6_3mc", "property": "a dopant's or impurity's charge states, levels and formation energy", "of": {"defect": "Li on Si's site", "site": ["Si", "2a", 0, 0, 0]}, "series": ["Guests on Si's site in SiC (P6_3mc)", "Li on Si's site in different crystals"], "results": {"r²SCAN": {"method": {"name": "r²SCAN supercell at one k-point, searched from several starting structures in PBEsol, corrected for its size, and set against HSE06's band edges, with the energies of the states that are stable or nearly so from a larger supercell of 184 atoms", "program": "VASP 6.6.1 for the supercells and the alignment of the band edges, and our DFT code for the host's permittivities, gap in HSE06 and competing phases, with our own scripts for the search, the relaxations and the size correction", "known_error": "As it's run here, against 16 measured levels of s and p elements on a site (12 in Si or Ge), this method was 0.09 eV off on average, or 7% of the gap (34% at worst), where guessing mid-gap is 31% off. That passed our mark. It gave no value for 2 more. The tests of the method as it's run here weren't blind: the calculation, and our rules for which values count, were refined after results on those cases had been seen, though nothing was fitted to them. Formation energies were checked only for 8 interstitial 3d metals in Si, and were 0.43 eV (16%) from measured ones on average, and mostly too low.", "formation_energies": "They are VASP's, all raised by 0.01 eV, which is our DFT code's difference from it on single points at a charge of −1, each with its own elements. That is because VASP's PAW files here are lighter."}, "values": {"host_band_gap_in_HSE06_eV": 3.14, "stable_charges": [0, -1, -2, -3], "further_charges_may_be_stable": true, "transition_levels": [{"charges": "0/-1", "above_valence_band_eV": 1.29, "below_conduction_band_eV": 1.84}, {"charges": "-1/-2", "above_valence_band_eV": 1.74, "below_conduction_band_eV": 1.4}, {"charges": "-2/-3", "above_valence_band_eV": 2.2, "below_conduction_band_eV": 0.94}], "formation_energy_with_fermi_level_at_valence_band_top_eV": {"0": 5.07, "-1": 6.36, "-2": 8.1, "-3": 10.3}, "formation_energy_with_fermi_level_in_mid_gap_eV": 4.79, "growth_for_these_energies": {"favours_the_defect": "most", "chemical_potentials_from_elements_at_0_K_eV": {"Li": -0.17, "Si": -0.58}, "in_equilibrium_with": ["solid LiC₁₂ from the Materials Project", "solid Li₄C₃ from OQMD"]}, "unpaired_electrons": {"0": 3, "-1": 2, "-2": 1, "-3": 0}, "capture_of_a_carrier": {"charge_before": -2, "captures": "hole", "zero_phonon_line_eV": 1.74, "relaxation_energy_eV": 0.22, "mean_phonon_energy_meV": 79, "huang_rhys_factor": 2.7, "classical_barrier_to_nonradiative_capture_eV": 2.67, "emission_peak_if_radiative_eV": 1.52, "emission_width_at_300_K_eV": 0.32}}, "bader_charges": {"method": "Bader's partition of r²SCAN's density in our DFT code, on VASP's structures and spins, in units of e. They are usually much smaller than formal charges.", "by_the_cell's_charge": {"0": {"guest": 0.86, "atom_that_it_replaces": 2.9, "nearest_neighbours": [{"element": "C", "count": 4, "mean_charge": -2.49, "in_the_perfect_crystal": -2.89}]}, "−1": {"guest": 0.85, "atom_that_it_replaces": 2.9, "nearest_neighbours": [{"element": "C", "count": 4, "mean_charge": -2.62, "in_the_perfect_crystal": -2.89}]}, "−2": {"guest": 0.85, "atom_that_it_replaces": 2.9, "nearest_neighbours": [{"element": "C", "count": 4, "mean_charge": -2.75, "in_the_perfect_crystal": -2.89}]}, "−3": {"guest": 0.84, "atom_that_it_replaces": 2.9, "nearest_neighbours": [{"element": "C", "count": 4, "mean_charge": -2.88, "in_the_perfect_crystal": -2.89}]}}}, "second_code": {"method": "Our DFT code repeated the stable states in r²SCAN as single points on VASP's structures and spins, with its own PAW files and its own energies of the elements. It then searched each for a lower electronic state, with the spin free and the atoms held. The structures, the band edges, any change in a larger supercell and any hydrogen-like estimate are taken from the first calculation, so those aren't checked.", "levels_above_valence_band": {"(0/−1)": {"VASP_eV": 1.29, "dft_eV": 1.27, "difference_as_percent_of_the_gap": -0.8}, "(−1/−2)": {"VASP_eV": 1.74, "dft_eV": 1.71, "difference_as_percent_of_the_gap": -1.0}, "(−2/−3)": {"VASP_eV": 2.2, "dft_eV": 2.18, "difference_as_percent_of_the_gap": -0.8}}, "formation_energy_from_the_elements_in_mid_gap": {"VASP_eV": 5.2, "dft_eV": 5.2, "difference_as_percent": 0.1}, "search_by_charge": {"0": "It found no state more than 0.05 eV lower.", "−1": "It found no state more than 0.05 eV lower.", "−2": "It found no state more than 0.05 eV lower.", "−3": "It found no state more than 0.05 eV lower."}}, "g0w0": {"method": "Our DFT code ran G₀W₀ from r²SCAN, without spin–orbit coupling, on the host's own cell, with a k-mesh of 6×6×2, and on the defect's closed shells, with the supercell's 96 sites and one k-point. A closed shell's quasiparticle gives the level with the atoms held, and our own code corrects that for the cell's size, taking its charge as a point. VASP's energy of the relaxation that follows is added where an electron leaves, and subtracted where one arrives. A level that takes several electrons at once is the mean of its steps. These levels weren't converged in the cell's size or checked against measurements, and a d or f level can depend strongly on the functional from which G₀W₀ starts.", "host's_gap_eV": 3.47, "levels": {"(−2/−3)": {"r²SCAN's_level_as_percent_of_HSE06's_gap": 70, "G₀W₀'s_level_above_its_valence_band_eV": 2.22, "as_percent_of_its_gap": 64, "steps": [{"from_charge": -3, "to_charge": -2, "G₀W₀'s_level_with_the_atoms_held_eV": 2.01, "r²SCAN's_relaxation_energy_eV": 0.27, "change_in_a_larger_supercell_eV": -0.07}]}}}}, "HSE06": {"method": {"name": "HSE06 supercell at one k-point, with the atoms relaxed from where r²SCAN left them after a search in PBEsol, and from its own state with a further hole, and corrected for its size, with r²SCAN's changes of energy in a larger supercell of 184 atoms", "program": "Our DFT code, after the semilocal runs in VASP 6.6.1, with our own scripts for the search, the relaxations and the size correction", "known_error": "As it's run here, against 18 measured levels of s and p elements on a site (13 in Si or Ge), this method was 0.08 eV off on average, or 9% of the gap (36% at worst), and mostly too high, where guessing mid-gap is 32% off. That passed our mark. The tests of the method as it's run here weren't blind: the calculation, and our rules for which values count, were refined after results on those cases had been seen, though nothing was fitted to them."}, "values": {"host_band_gap_eV": 3.14, "stable_charges": [1, 0, -1, -2, -3], "transition_levels": [{"charges": "+1/0", "above_valence_band_eV": 0.25, "below_conduction_band_eV": 2.89}, {"charges": "0/-1", "above_valence_band_eV": 1.11, "below_conduction_band_eV": 2.03}, {"charges": "-1/-2", "above_valence_band_eV": 1.5, "below_conduction_band_eV": 1.64}, {"charges": "-2/-3", "above_valence_band_eV": 2.04, "below_conduction_band_eV": 1.1}], "capture_of_a_carrier": {"charge_before": -1, "captures": "electron", "zero_phonon_line_eV": 1.64, "relaxation_energy_eV": 0.33, "mean_phonon_energy_meV": 68, "huang_rhys_factor": 4.9, "classical_barrier_to_nonradiative_capture_eV": 1.31, "emission_peak_if_radiative_eV": 1.31, "emission_width_at_300_K_eV": 0.38}}}, "DD-RSH-CAM": {"method": {"name": "DD-RSH-CAM supercell at one k-point, with the atoms relaxed from where r²SCAN left them after a search in PBEsol, and from its own state with a further hole, and corrected for its size, with r²SCAN's changes of energy in a larger supercell of 184 atoms", "program": "Our DFT code, after the semilocal runs in VASP 6.6.1, with our own scripts for the search, the relaxations and the size correction", "known_error": "As it's run here, against 16 measured levels of s and p elements on a site (13 in Si or Ge), this method was 0.10 eV off on average, or 10% of the gap (42% at worst), and mostly too high, where guessing mid-gap is 31% off. That passed our mark. It gave no value for 2 more. The tests of the method as it's run here weren't blind: the calculation, and our rules for which values count, were refined after results on those cases had been seen, though nothing was fitted to them."}, "values": {"host_band_gap_eV": 3.34, "stable_charges": [1, 0, -1, -2, -3], "transition_levels": [{"charges": "+1/0", "above_valence_band_eV": 0.4, "below_conduction_band_eV": 2.93}, {"charges": "0/-1", "above_valence_band_eV": 1.29, "below_conduction_band_eV": 2.05}, {"charges": "-1/-2", "above_valence_band_eV": 1.68, "below_conduction_band_eV": 1.66}, {"charges": "-2/-3", "above_valence_band_eV": 2.23, "below_conduction_band_eV": 1.11}]}}}, "formation_energy_from_the_elements_in_mid_gap": {"about": "The guest comes from its element at 0 K, and any atom that it replaces returns to its own, so no compound limits their chemical potentials. The Fermi level is in the middle of HSE06's gap, and each method has its own lowest charge there. The elements have r²SCAN's structures and magnetic orders in each method, but for weak moments and moves worth under 0.05 eV, and any change that r²SCAN found in a larger supercell is added in each, unless the notes on HSE06 say otherwise. Unless it's noted otherwise, the r²SCAN and rev-vdW-DF2 values are VASP's, shifted by our DFT code's difference from it on single points in r²SCAN. The HSE06 value comes from the same code and supercells as its levels, with no dispersion forces. The rev-vdW-DF2 value comes from single points in VASP on r²SCAN's structures and spins, at each charge within 0.5 eV of the lowest in r²SCAN. HSE06's and rev-vdW-DF2's formation energies haven't been checked against measurements. The charge in mid-gap is −1 in r²SCAN, −2 in HSE06, −1 in rev-vdW-DF2.", "r²SCAN": {"program": "VASP, shifted towards our DFT code", "charge": -1, "energy_eV": 5.2}, "HSE06": {"program": "our DFT code", "charge": -2, "energy_eV": 5.52, "by_charge_with_fermi_level_at_valence_band_top_eV": {"+1": 5.8, "0": 6.06, "−1": 7.16, "−2": 8.66, "−3": 10.7}}, "rev-vdW-DF2": {"program": "VASP, shifted towards our DFT code", "charge": -1, "energy_eV": 5.13}, "agreement": {"on_the_sign": "they agree", "spread_eV": 0.39, "spread_as_percent_of_the_mean_size": 7}}, "explaining_quantities": {"about": "These are for the first supercell, and the charges that came out stable, except those whose energy is only an estimate. Each functional relaxes from the last one's structure, and stops once it's predicted to gain under 8 meV more (16 in r²SCAN, after its first step), so distances may be a few hundredths of an Å off its own minimum, or still the last one's. One k-point can split bonds that should be equal, by as much as 6% for a soft centre in a narrow gap, and so a splitting of that size doesn't show a real distortion. A guest's move off its site may be false too. Orbitals are Kohn–Sham ones at the supercell's one k-point, which misses the band edges, and count from that functional's own valence-band top with no correction for the cell's charge, so they aren't transition levels. The nearest atoms needn't all be bonded.", "host_band_edges_on_r²SCAN's_structure_with_the_mean_potentials_aligned": {"r²SCAN": {"valence_band_top_eV": 0.0, "conduction_band_bottom_eV": 2.61}, "HSE06": {"valence_band_top_eV": -0.48, "conduction_band_bottom_eV": 2.66}}, "host_static_permittivity_in_r²SCAN_principal_values": [9.8, 9.8, 10.4], "r²SCAN": {"moments_and_shares": "within VASP's atomic spheres", "nearest_atoms_of_the_replaced_atom_Å": {"C": [1.88, 1.88, 1.88, 1.89]}, "by_charge": {"0": {"nearest_atoms_Å": {"C": [2.07, 2.08, 2.08, 2.12]}, "guest_off_its_site_Å": 0.05, "largest_move_of_a_host_atom_Å": 0.21, "the_cell's_moment_μB": 3, "moment_on_the_guest_μB": 0.11, "highest_filled_orbital": {"eV": -0.1, "percent_on_the_guest": 1}, "lowest_empty_orbital": {"eV": 0.87, "percent_on_the_guest": 8}}, "-1": {"nearest_atoms_Å": {"C": [1.95, 2.1, 2.12, 2.12]}, "guest_off_its_site_Å": 0.1, "largest_move_of_a_host_atom_Å": 0.2, "the_cell's_moment_μB": 2, "moment_on_the_guest_μB": 0.06, "highest_filled_orbital": {"eV": 0.55, "percent_on_the_guest": 10}, "lowest_empty_orbital": {"eV": 0.94, "percent_on_the_guest": 7}}, "-2": {"no_atom_moved_in_this_functional": true, "nearest_atoms_Å": {"C": [2.0, 2.01, 2.09, 2.1]}, "guest_off_its_site_Å": 0.06, "largest_move_of_a_host_atom_Å": 0.18, "the_cell's_moment_μB": 1, "moment_on_the_guest_μB": 0.03, "highest_filled_orbital": {"eV": 0.76, "percent_on_the_guest": 8}, "lowest_empty_orbital": {"eV": 1.05, "percent_on_the_guest": 6}}, "-3": {"no_atom_moved_in_this_functional": true, "nearest_atoms_Å": {"C": [2.04, 2.04, 2.04, 2.05]}, "guest_off_its_site_Å": 0.01, "largest_move_of_a_host_atom_Å": 0.16, "the_cell's_moment_μB": 0, "highest_filled_orbital": {"eV": 0.94, "percent_on_the_guest": 7}, "lowest_empty_orbital": {"eV": 3.13, "percent_on_the_guest": 0}}}}, "HSE06": {"moments_and_shares": "Hirshfeld's and Voronoi's, in our DFT code", "nearest_atoms_of_the_replaced_atom_Å": {"C": [1.88, 1.88, 1.88, 1.89]}, "by_charge": {"+1": {"nearest_atoms_Å": {"C": [2.09, 2.1, 2.12, 2.17]}, "guest_off_its_site_Å": 0.07, "largest_move_of_a_host_atom_Å": 0.25, "the_cell's_moment_μB": 2, "moment_on_the_guest_μB": 0.09, "highest_filled_orbital": {"eV": -0.25, "percent_on_the_guest": 1}, "lowest_empty_orbital": {"eV": 0.89, "percent_on_the_guest": 10}}, "0": {"nearest_atoms_Å": {"C": [2.08, 2.08, 2.08, 2.12]}, "guest_off_its_site_Å": 0.06, "largest_move_of_a_host_atom_Å": 0.22, "the_cell's_moment_μB": 3, "moment_on_the_guest_μB": 0.12, "highest_filled_orbital": {"eV": 0.0, "percent_on_the_guest": 11}, "lowest_empty_orbital": {"eV": 1.36, "percent_on_the_guest": 8}}, "-1": {"nearest_atoms_Å": {"C": [1.95, 2.1, 2.12, 2.12]}, "guest_off_its_site_Å": 0.12, "largest_move_of_a_host_atom_Å": 0.21, "the_cell's_moment_μB": 2, "moment_on_the_guest_μB": 0.07, "highest_filled_orbital": {"eV": 0.58, "percent_on_the_guest": 9}, "lowest_empty_orbital": {"eV": 1.44, "percent_on_the_guest": 7}}, "-2": {"nearest_atoms_Å": {"C": [2.0, 2.0, 2.04, 2.21]}, "guest_off_its_site_Å": 0.11, "largest_move_of_a_host_atom_Å": 0.23, "the_cell's_moment_μB": 1, "moment_on_the_guest_μB": 0.03, "highest_filled_orbital": {"eV": 0.67, "percent_on_the_guest": 7}, "lowest_empty_orbital": {"eV": 1.9, "percent_on_the_guest": 7}}, "-3": {"nearest_atoms_Å": {"C": [2.05, 2.05, 2.05, 2.05]}, "guest_off_its_site_Å": 0.01, "largest_move_of_a_host_atom_Å": 0.17, "the_cell's_moment_μB": 0, "highest_filled_orbital": {"eV": 0.88, "percent_on_the_guest": 6}, "lowest_empty_orbital": {"eV": 3.66, "percent_on_the_guest": 0}}}}, "DD-RSH-CAM": {"moments_and_shares": "Hirshfeld's and Voronoi's, in our DFT code", "nearest_atoms_of_the_replaced_atom_Å": {"C": [1.88, 1.88, 1.88, 1.89]}, "by_charge": {"+1": {"nearest_atoms_Å": {"C": [2.09, 2.1, 2.12, 2.17]}, "guest_off_its_site_Å": 0.07, "largest_move_of_a_host_atom_Å": 0.25, "the_cell's_moment_μB": 2, "moment_on_the_guest_μB": 0.09, "highest_filled_orbital": {"eV": -0.25, "percent_on_the_guest": 1}, "lowest_empty_orbital": {"eV": 1.18, "percent_on_the_guest": 10}}, "0": {"nearest_atoms_Å": {"C": [2.07, 2.08, 2.08, 2.12]}, "guest_off_its_site_Å": 0.06, "largest_move_of_a_host_atom_Å": 0.22, "the_cell's_moment_μB": 3, "moment_on_the_guest_μB": 0.12, "highest_filled_orbital": {"eV": 0.01, "percent_on_the_guest": 11}, "lowest_empty_orbital": {"eV": 1.69, "percent_on_the_guest": 8}}, "-1": {"nearest_atoms_Å": {"C": [1.95, 2.1, 2.12, 2.12]}, "guest_off_its_site_Å": 0.12, "largest_move_of_a_host_atom_Å": 0.21, "the_cell's_moment_μB": 2, "moment_on_the_guest_μB": 0.07, "highest_filled_orbital": {"eV": 0.6, "percent_on_the_guest": 9}, "lowest_empty_orbital": {"eV": 1.77, "percent_on_the_guest": 7}}, "-2": {"nearest_atoms_Å": {"C": [2.0, 2.0, 2.03, 2.22]}, "guest_off_its_site_Å": 0.11, "largest_move_of_a_host_atom_Å": 0.23, "the_cell's_moment_μB": 1, "moment_on_the_guest_μB": 0.03, "highest_filled_orbital": {"eV": 0.67, "percent_on_the_guest": 7}, "lowest_empty_orbital": {"eV": 2.22, "percent_on_the_guest": 7}}, "-3": {"nearest_atoms_Å": {"C": [2.04, 2.05, 2.05, 2.05]}, "guest_off_its_site_Å": 0.01, "largest_move_of_a_host_atom_Å": 0.17, "the_cell's_moment_μB": 0, "highest_filled_orbital": {"eV": 0.89, "percent_on_the_guest": 6}, "lowest_empty_orbital": {"eV": 3.87, "percent_on_the_guest": 0}}}}}, "structure": {"host": {"relaxed_in": "r²SCAN", "relaxed_by": "our DFT code", "cell": {"a": 3.078, "c": 10.077}, "sites": [["Si", "2a", 0, 0, 0], ["Si", "2b", "1/3", "2/3", 0.2501], ["C", "2a", 0, 0, 0.1874], ["C", "2b", "1/3", "2/3", 0.4381]], "starting_structure": "a calculated one from the Alexandria database"}, "defect_in_r²SCAN": {"supercell_vectors_Å": [[0.0, 0.0, 10.077], [9.233, 5.331, 0.0], [0.0, 10.662, 0.0]], "the_16_nearest_atoms_from_the_guest_by_charge_Å": {"0": [["C", 0.0, -1.97, -0.64], ["C", -1.71, 0.99, -0.64], ["C", 1.71, 0.99, -0.64], ["C", 0.0, 0.0, 2.12], ["Si", 0.0, -1.79, -2.48], ["Si", -1.55, 0.9, -2.48], ["Si", 1.55, 0.9, -2.49], ["C", 0.0, 0.0, -3.08], ["Si", 1.55, -2.67, 0.06], ["Si", -1.55, -2.67, 0.06], ["Si", 3.09, -0.01, 0.06], ["Si", -3.1, 0.0, 0.06], ["Si", -1.54, 2.69, 0.06], ["Si", 1.54, 2.69, 0.06], ["Si", 1.54, -0.89, 2.57], ["Si", 0.0, 1.79, 2.57]], "-1": [["C", 1.6, 0.92, -0.65], ["C", -0.1, -0.06, 2.09], ["C", -0.09, -2.02, -0.64], ["C", -1.79, 0.93, -0.64], ["Si", 1.48, 2.59, 0.02], ["Si", 2.98, -0.02, 0.02], ["Si", 1.48, 0.85, -2.45], ["Si", -0.08, 1.72, 2.55], ["Si", 1.45, -0.93, 2.55], ["Si", 1.47, -2.71, 0.04], ["Si", -1.61, 2.63, 0.04], ["Si", -1.62, 0.84, -2.48], ["Si", -0.08, -1.82, -2.48], ["C", -0.07, -0.04, -3.1], ["Si", -3.17, -0.05, 0.05], ["Si", -1.63, -2.72, 0.05]], "-2": [["C", 1.62, 0.95, -0.7], ["C", -0.06, -0.02, 2.01], ["C", -0.07, -1.96, -0.71], ["C", -1.74, 0.94, -0.71], ["Si", 3.0, 0.01, -0.03], ["Si", 1.5, 2.62, -0.03], ["Si", 1.46, -0.88, 2.5], ["Si", -0.05, 1.72, 2.5], ["Si", 1.48, -2.66, -0.02], ["Si", 1.49, 0.88, -2.5], ["Si", -1.57, 2.63, -0.02], ["Si", -1.56, -0.89, 2.5], ["Si", -0.06, -1.8, -2.53], ["Si", -1.58, -2.68, -0.02], ["Si", -1.59, 0.86, -2.53], ["Si", -3.12, -0.02, -0.02]], "-3": [["C", 1.66, 0.96, -0.67], ["C", -0.01, 0.0, 2.04], ["C", -0.01, -1.93, -0.67], ["C", -1.68, 0.97, -0.67], ["Si", 1.53, 0.89, -2.47], ["Si", 3.04, 0.02, -0.01], ["Si", 1.53, 2.63, -0.01], ["Si", -0.01, -1.78, -2.47], ["Si", -1.55, 0.89, -2.47], ["Si", 1.5, -2.66, -0.01], ["Si", -1.55, 2.63, -0.01], ["Si", -1.51, -2.65, -0.01], ["Si", 1.49, -0.87, 2.52], ["Si", -3.06, 0.02, -0.01], ["Si", -0.01, 1.74, 2.52], ["Si", -1.52, -0.87, 2.52]]}}}, "notes": {"on all the methods": ["Charges from +1 to −3 were calculated, in a supercell of 96 atoms whose images lie 10.1 Å apart. There, at one mean-value k-point, away from Γ, VASP relaxed 69 defect structures with PBEsol, and then, with r²SCAN, the best at each charge that the defect held. A relaxation stops, often at its first step in the second functional, once it is predicted to gain under 4 meV more in the first or 8 meV in the second (16 after its first step), and that gain is counted. One that runs out of steps may have up to 50 meV left. The size correction (after Kumagai and Oba) uses a static permittivity of 9.8 to 10.4 by axis. Of the structures in PBEsol, 28 began from random distortions on the reported site, at charges of +1, 0, −1, −2 and −3. Where PBEsol left other forms near the best there, the lowest few were relaxed in r²SCAN too. That stage found no clearly lower state that is counted. Each of two sites of Si had its own search through the charges. The numbers here are for the site Si1, on which the defect costs least in r²SCAN, to within 0.05 eV, at a charge of 0.", "The levels on the other site are only for information, and are from r²SCAN's energies in the first supercell, counted from HSE06's valence-band top. On Si2 it costs 0.01 eV less in mid-gap, and has (0/−1) at 1.30 eV; (−1/−2) at 1.85 eV; (−2/−3) at 2.29 eV, though not all of that is settled.", "Only the nearest neighbours are listed, so longer bonds may be left out.", "An element's sites are numbered in the order in which the structure lists them.", "Every value leaves out spin–orbit coupling, which in r²SCAN hardly changes the host's gap.", "The host was relaxed with its symmetry kept. On a coarser k-mesh that both codes took, VASP's gap with the supercell's PAW files differs from our DFT code's in HSE06 by +0.004 eV (+0.1%), and in DD-RSH-CAM by +0.027 eV (+0.8%).", "DD-RSH-CAM's share of exact exchange comes from the electronic permittivity in r²SCAN, and wasn't made self-consistent. Fitted to the screening in the random-phase approximation on r²SCAN's bands, its inverse range is 1.45 Å⁻¹.", "The search can still miss a lower structure. In 91 settled defects of a random sample, twelve further random starting structures at each charge that they held lowered the least energy at some Fermi level by over 0.1 eV in 11, in r²SCAN's first supercell. The median of those falls was 0.4 eV (17% of the gap), and the largest 1.9 eV. Counting unstable charges too, 27 of 424 states fell by over 0.1 eV. This record's values include no such further random structures.", "To scale any error here, 0.1 eV is 3.2% of this crystal's gap in HSE06. The tests and other runs of ours that the methods' notes cite mostly used earlier builds of the programs."], "on r²SCAN": ["Aligned by the mean electrostatic potential, HSE06's valence-band top lies 0.48 eV below r²SCAN's, and its conduction-band bottom 0.05 eV above r²SCAN's, whose gap is 2.61 eV with the supercell's settings. Unless it is said below, a deep level stays put while those edges move, so its depth changes by that edge's shift.", "With r²SCAN, VASP also relaxed the states that are stable or nearly so in a larger supercell, of 184 atoms whose images lie 13.0 Å apart, and corrected them likewise. That changed their energies by −0.02 eV at +1, −0.02 eV at 0, −0.02 eV at −1, −0.06 eV at −2, +0.01 eV at −2 with the hole trapped, −0.03 eV at −2 with the hole trapped in another way and −0.13 eV at −3. The results include those changes, while the structures and the relaxation that follows a capture are the first cell's. Any other charge takes the change of the nearest one that was repeated without a trapped carrier. Counting from the valence-band top, the first cell alone gave (0/−1) at 1.29 eV; (−1/−2) at 1.79 eV; (−2/−3) at 2.27 eV.", "It isn't clear whether one of its orbitals shifts with a band edge from r²SCAN to HSE06, which leaves its donor level (between 2.71 and 3.14 eV below the conduction-band bottom) unsettled.", "At a charge of −3, it has 4 C at 2.04 Å, where Si had 4 C at 1.88 Å. At a charge of −2, with one unpaired electron and 59% of the atoms' spin on two C, it has 4 C at 2.00 to 2.10 Å, where Si had 4 C at 1.88 Å. At a charge of −1, with two unpaired electrons and 63% of the atoms' spin on three C, it has 4 C at 1.95 to 2.12 Å, where Si had 4 C at 1.88 Å. At a charge of 0, with three unpaired electrons and 63% of the atoms' spin on four C, it has 4 C at 2.07 to 2.12 Å, where Si had 4 C at 1.88 Å.", "At a charge of −2 the defect can capture a hole from the valence-band top, which frees 1.74 eV. The atoms then move, by 0.6 amu^½ Å in mass-weighted distance, and give 0.22 eV to phonons, so the emission peaks at 1.52 eV. Of that relaxation, 0.10 eV is the correction for the cell's size, mostly for the ions' polarisation beyond it. The motion and its forces are only those within the cell. By the forces that set off that motion, the phonons' mean energy is 79 meV, and so the Huang–Rhys factor is 2.7. That makes the band 0.31 eV wide at half its height in the cold, and 0.32 eV at 300 K. The two states' parabolas cross 2.7 eV up, which is the classical barrier to capture without light. Any error in HSE06's gap passes into these energies. Stiff modes rule the phonons' mean energy, so the Huang–Rhys factor is a lower bound. In our tests of an earlier version of this method in GaN, emission peaks were 0.15 to 0.9 eV too low, or 4 to 26% of its gap.", "These numbers aren't settled, and are only for information. With the Fermi level at the valence-band top, the formation energy came out at 5.12 eV at a charge of +1.", "The size correction reaches 2.2 eV in the first supercell, so the energy at a charge of −3 is less sure. HSE06 often makes so wide a gap too narrow, by a few tenths of an eV or, in the widest, by over 2 eV, so levels may lie further from one edge or both than is given, and one just inside the true gap may be missed. The edges' error also passes into the formation energies of charged states, and of those with a shallow or localised carrier.", "The chemical potentials rest on energies at 0 K in r²SCAN, by our DFT code, of the elements, the host and any competing phases, each relaxed within its symmetry and searched for lower magnetic states in small cells. Those phases were picked from lists of known and predicted crystals by earlier calculations and learned potentials' estimates, so one may have been missed. Unmeasured cells that seem to be only the host with a little of the guest weren't counted.", "The potentials depend on a compound of which our lists have no measured structure. If it isn't really so stable, the defect would usually cost less."], "on HSE06": ["Our DFT code then relaxed the perfect cell and seven of the defect's structures in HSE06, on the same lattice. The perfect cell's atoms hardly moved. The valence-band top and the gap of 3.14 eV are HSE06's by our DFT code for the crystal's own cell, whose atoms were relaxed likewise, but on a k-mesh and with its symmetry kept. That hardly changed the gap.", "The study in r²SCAN doesn't give +1 as a stable charge. In the hybrid, our test of the orbitals doesn't show the last carriers there to be the band's own. They may still lie largely on the host's atoms, so that charge is less sure.", "At each structure's end our DFT code searched for a lower electronic state, with the net spin free. The atoms were held in that search, so it can miss a state that is lower only once they have moved. For the states that count it found none more than 0.03 eV lower.", "At a charge of +1 the defect was also relaxed from this hybrid's state at a charge of 0, with a further hole put on another C nearby, which gave no clearly lower state with that hole trapped.", "With r²SCAN, VASP also relaxed the states that are stable or nearly so in a larger supercell, of 184 atoms whose images lie 13.0 Å apart, and corrected them likewise. That changed their energies by −0.02 eV at +1, −0.02 eV at 0, −0.02 eV at −1, −0.06 eV at −2 and −0.13 eV at −3. HSE06 wasn't run in that cell, and its energies at those charges are given the same changes. Any other charge takes the change of the nearest one that was repeated without a trapped carrier. Where its own hole is spread and not trapped, that state takes the change of the one without it.", "As the Fermi level rises through the gap, the defect's charge goes from +1 to 0, then −1, then −2, then −3. (+1/0) lies 0.25 eV above the valence-band top and 2.89 eV below the conduction-band bottom. (0/−1) lies 1.11 eV above the valence-band top and 2.03 eV below the conduction-band bottom. (−1/−2) lies 1.50 eV above the valence-band top and 1.64 eV below the conduction-band bottom. (−2/−3) lies 2.04 eV above the valence-band top and 1.10 eV below the conduction-band bottom.", "Counting from the valence-band top, the study from r²SCAN's energies, in the same gap, has (0/−1) at 1.29 eV; (−1/−2) at 1.74 eV; (−2/−3) at 2.20 eV.", "At a charge of −3, it has 4 C at 2.05 Å, where Si had 4 C at 1.88 Å. At a charge of −2, with one unpaired electron and 51% of the atoms' spin on one C, it has 4 C at 2.00 to 2.21 Å, where Si had 4 C at 1.88 Å. At a charge of −1, with two unpaired electrons and 58% of the atoms' spin on three C, it has 4 C at 1.95 to 2.12 Å, where Si had 4 C at 1.88 Å. At a charge of 0, with three unpaired electrons and 58% of the atoms' spin on four C, it has 4 C at 2.08 to 2.12 Å, where Si had 4 C at 1.88 Å. At a charge of +1, with two unpaired electrons and 61% of the atoms' spin on four C, it has 4 C at 2.09 to 2.17 Å, where Si had 4 C at 1.88 Å.", "The defect's own relaxation in HSE06 gained 0.01 eV at +1, 0.00 eV at 0, 0.01 eV at −1, 0.08 eV at −2 and 0.01 eV at −3.", "At a charge of −1 the defect can capture an electron from the conduction-band bottom, which frees 1.64 eV. The atoms then move, by 0.8 amu^½ Å in mass-weighted distance, and give 0.33 eV to phonons, so the emission peaks at 1.31 eV. Of that relaxation, 0.09 eV is the correction for the cell's size, mostly for the ions' polarisation beyond it. The motion and its forces are only those within the cell. By the forces that set off that motion, the phonons' mean energy is 68 meV, and so the Huang–Rhys factor is 4.9. That makes the band 0.35 eV wide at half its height in the cold, and 0.38 eV at 300 K. The two states' parabolas cross 1.3 eV up, which is the classical barrier to capture without light. Any error in HSE06's gap passes into these energies. Stiff modes rule the phonons' mean energy, so the Huang–Rhys factor is a lower bound. This hybrid's light, as it's calculated here, wasn't checked against measurement.", "HSE06 often makes so wide a gap too narrow, by a few tenths of an eV or, in the widest, by over 2 eV, so levels may lie further from one edge or both than is given, and one just inside the true gap may be missed.", "The search can miss holes that are trapped on separate anions, and the hybrid was given a further start for them only where its notes say so, on one choice of atoms. So a state with several holes may lie lower than any here, by some tenths of an eV or more, which would move or add levels on the valence band's side.", "A further hole began with its spin parallel to the others. "], "on DD-RSH-CAM": ["Our DFT code then relaxed the perfect cell and seven of the defect's structures in DD-RSH-CAM, on the same lattice. The perfect cell's atoms hardly moved. The valence-band top and the gap of 3.34 eV are DD-RSH-CAM's by our DFT code for the crystal's own cell, whose atoms were relaxed likewise, but on a k-mesh and with its symmetry kept. That hardly changed the gap. DD-RSH-CAM's share of exact exchange falls from 100% at short range to 15% at long range, which is the inverse of the crystal's electronic permittivity, and is half way between at 0.3 Å.", "The study in r²SCAN doesn't give +1 as a stable charge. In the hybrid, our test of the orbitals doesn't show the last carriers there to be the band's own. They may still lie largely on the host's atoms, so that charge is less sure.", "At each structure's end our DFT code searched for a lower electronic state, with the net spin free. The atoms were held in that search, so it can miss a state that is lower only once they have moved. For the states that count it found none more than 0.03 eV lower.", "At a charge of +1 the defect was also relaxed from this hybrid's state at a charge of 0, with a further hole put on another C nearby, which gave no clearly lower state with that hole trapped.", "With r²SCAN, VASP also relaxed the states that are stable or nearly so in a larger supercell, of 184 atoms whose images lie 13.0 Å apart, and corrected them likewise. That changed their energies by −0.02 eV at +1, −0.02 eV at 0, −0.02 eV at −1, −0.06 eV at −2 and −0.13 eV at −3. DD-RSH-CAM wasn't run in that cell, and its energies at those charges are given the same changes. Any other charge takes the change of the nearest one that was repeated without a trapped carrier. Where its own hole is spread and not trapped, that state takes the change of the one without it.", "Counting from the valence-band top, the study from r²SCAN's energies, in HSE06's gap of 3.1 eV, has (0/−1) at 1.29 eV; (−1/−2) at 1.74 eV; (−2/−3) at 2.20 eV. That puts (0/−1) 1.84 eV, (−1/−2) 1.40 eV and (−2/−3) 0.94 eV below HSE06's conduction-band bottom.", "At a charge of −3, it has 4 C at 2.05 Å, where Si had 4 C at 1.88 Å. At a charge of −2, with one unpaired electron and 52% of the atoms' spin on one C, it has 4 C at 2.00 to 2.22 Å, where Si had 4 C at 1.88 Å. At a charge of −1, with two unpaired electrons and 58% of the atoms' spin on three C, it has 4 C at 1.95 to 2.12 Å, where Si had 4 C at 1.88 Å. At a charge of 0, with three unpaired electrons and 59% of the atoms' spin on four C, it has 4 C at 2.07 to 2.12 Å, where Si had 4 C at 1.88 Å. At a charge of +1, with two unpaired electrons and 61% of the atoms' spin on four C, it has 4 C at 2.09 to 2.17 Å, where Si had 4 C at 1.88 Å.", "The defect's own relaxation in DD-RSH-CAM gained 0.01 eV at +1, 0.00 eV at 0, 0.01 eV at −1, 0.08 eV at −2 and 0.01 eV at −3.", "The atoms then move, by 0.8 amu^½ Å in mass-weighted distance, and give 0.37 eV to phonons, so the emission peaks at 1.30 eV. Of that relaxation, 0.10 eV is the correction for the cell's size, mostly for the ions' polarisation beyond it. The motion and its forces are only those within the cell. By the forces that set off that motion, the phonons' mean energy is 77 meV, and so the Huang–Rhys factor is 4.8. That makes the band 0.40 eV wide at half its height in the cold, and 0.42 eV at 300 K. The two states' parabolas cross 1.1 eV up, which is the classical barrier to capture without light. Any error in DD-RSH-CAM's gap passes into these energies. Stiff modes rule the phonons' mean energy, so the Huang–Rhys factor is a lower bound. This hybrid's light, as it's calculated here, wasn't checked against measurement.", "The search can miss holes that are trapped on separate anions, and the hybrid was given a further start for them only where its notes say so, on one choice of atoms. So a state with several holes may lie lower than any here, by some tenths of an eV or more, which would move or add levels on the valence band's side.", "A further hole began with its spin parallel to the others. "]}, "run_times": ["HSE06 single point, with a search for lower states, in our DFT code (96 atoms): 147 s on 8 vCPUs (AMD EPYC).", "HSE06 relaxation, with a search for lower states, in our DFT code, 2 runs (96 atoms): 65 to 1,228 s each on 8 vCPUs (AMD EPYC).", "HSE06 band edges of the host in our DFT code, 2 runs (8 atoms): 6 to 9 s each on 16 vCPUs (AMD EPYC).", "HSE06 relaxation of the host's own cell in our DFT code (8 atoms): 11 s on 8 vCPUs (AMD EPYC).", "HSE06 relaxation, with a search for lower states, in our DFT code, 6 runs (96 atoms): 16 to 23 s each on one H200.", "DD-RSH-CAM single point, with a search for lower states, in our DFT code (96 atoms): 237 s on 8 vCPUs (AMD EPYC).", "DD-RSH-CAM relaxation, with a search for lower states, in our DFT code, 2 runs (96 atoms): 75 to 3,623 s each on 8 vCPUs (AMD EPYC, Intel Xeon).", "DD-RSH-CAM band edges of the host in our DFT code, 2 runs (8 atoms): 7 to 9 s each on 16 vCPUs (AMD EPYC).", "DD-RSH-CAM relaxation of the host's own cell in our DFT code (8 atoms): 19 s on 8 vCPUs (AMD EPYC).", "DD-RSH-CAM relaxation, with a search for lower states, in our DFT code, 6 runs (96 atoms): 17 to 53 s each on one H200.", "HSE06 single point, with a search for lower states, in our DFT code (96 atoms): 19 s on one H200.", "DD-RSH-CAM single point, with a search for lower states, in our DFT code (96 atoms): 21 s on one H200.", "HSE06 single point of a reference in our DFT code, 2 runs (1 to 2 atoms): 7 to 16 s each on 8 vCPUs (AMD EPYC, Intel Xeon).", "r²SCAN single point, with a search for lower states, in our DFT code, 5 runs (96 atoms): 28 to 137 s each on 8 vCPUs (AMD EPYC, Intel Xeon).", "r²SCAN single point of a reference in our DFT code, 2 runs (1 to 2 atoms): 2 to 3 s each on 8 vCPUs (AMD EPYC).", "G₀W₀ of the host in our DFT code (8 atoms): 7 s on 16 vCPUs (AMD EPYC).", "G₀W₀ of a doped supercell in our DFT code (96 atoms): 55 s on 16 vCPUs (Intel Xeon)."]}